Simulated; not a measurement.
{"formula": "C9H6N2O5", "space_group": "P-1", "property": "effective masses", "method": {"name": "r²SCAN+rVV10 without spin–orbit coupling or phonons, as the bare bands' conductivity masses, averaged over each edge's carriers at 300 K", "program": "The DFT code and BoltzTraP2 26.3.1"}, "notes": ["A carrier's mass is the harmonic mean over directions.", "The distance to the next band is the least at one k-point, among the states within 0.1 eV of the edge.", "Coordinates of k are in the reciprocal axes of the conventional cell.", "The remaining notes are on the crystal's structure and ground state.", "In a crystal of molecules, the gap in r²SCAN+rVV10 was typically 35 to 45% narrower than by G₀W₀ in our tests."], "caution": "Some of these results are doubtful; see the notes after them.", "structure": {"cell": {"a": 5.192, "b": 8.554, "c": 10.281, "alpha": 109.78, "beta": 96.86, "gamma": 92.13}, "sites": [["C", "2i", 0.0214, 0.4223, 0.1824], ["C", "2i", 0.0218, 0.5517, 0.3147], ["C", "2i", 0.1038, 0.8138, 0.0019], ["C", "2i", 0.1076, 0.2718, 0.9736], ["C", "2i", 0.1582, 0.7176, 0.8696], ["C", "2i", 0.2019, 0.4737, 0.606], ["C", "2i", 0.2448, 0.2345, 0.8521], ["C", "2i", 0.2915, 0.0433, 0.6323], ["C", "2i", 0.3622, 0.7419, 0.7912], ["H", "2i", 0.2052, 0.9296, 0.0716], ["H", "2i", 0.2139, 0.9165, 0.5711], ["H", "2i", 0.2467, 0.1277, 0.5752], ["H", "2i", 0.3302, 0.5009, 0.0957], ["H", "2i", 0.5009, 0.0504, 0.6633], ["H", "2i", 0.5121, 0.6288, 0.6073], ["O", "2i", 0.1615, 0.0892, 0.7556], ["O", "2i", 0.176, 0.6741, 0.3666], ["O", "2i", 0.2216, 0.3691, 0.4928], ["O", "2i", 0.4149, 0.3307, 0.8415], ["O", "2i", 0.475, 0.1401, 0.1707], ["N", "2i", 0.1809, 0.414, 0.0858], ["N", "2i", 0.3672, 0.6141, 0.6636]], "relaxed_in": "r²SCAN+rVV10", "starting_structure": "a measured one from the Crystallography Open Database"}, "values": {"electron_mass_mₑ": 6.0, "electron_masses_by_direction_mₑ": {"at 5° from c": 3.4, "at 6° from the normal to the bc plane": 5.4, "at 5° from the normal to the ac plane": 42}, "electron_density_of_states_mass_mₑ": 6.6, "effective_density_of_conduction_states_at_300_K_per_cm3": 4.2e+20, "conduction_bottom_at": "zone-boundary point k = (0.5, −0.5, 0)", "distance_to_the_next_conduction_band_eV": 0.22, "hole_mass_mₑ": 8.3, "hole_masses_by_direction_mₑ": {"at 10° from c": 5.8, "at 15° from [110]": 9.2, "at 21° from a": 13}, "hole_density_of_states_mass_mₑ": 8.4, "effective_density_of_valence_states_at_300_K_per_cm3": 6.1e+20, "valence_top_at": "near k = (0.3, −0.41, 0.48)", "distance_to_the_next_valence_band_eV": 0.0}, "ground_state": {"method": "r²SCAN+rVV10", "program": "dft", "energy_above_hull_meV_per_atom": 219, "magnetic_order": "none"}, "notes_on_the_results": {"notes": ["HSE06 puts the valence top at zone-boundary point k = (0.5, 0.5, −0.5), so the holes' masses may differ from these.", "The remaining notes are on the crystal's structure and ground state.", "Its volume ends 7% smaller than in the measured structure from which it began. The calculation leaves out thermal and zero-point expansion."], "on_the_method": {"known_error": "We have no test on crystals of molecules or on bands as narrow as its electrons' and holes', whose masses depend strongly on the functional, and whose real carriers often hop as small polarons."}}, "run_times": {"this_property": ["r²SCAN+rVV10 single point with band energies, 6 runs (44 atoms, 30 k-points): from 7 s (bands at 1 k-point) to 74 s (bands at 320 k-points) on 16 vCPUs, summing to 3.0 min.", "BoltzTraP2, band interpolation and Boltzmann transport (44 atoms, 6 bands, 428 irreducible k-points): 8 s on 4 vCPUs (AMD EPYC).", "Together these used 48 vCPU-minutes."]}}